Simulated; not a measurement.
{"formula": "C10H14FN5O5", "space_group": "P2_1", "property": "orbital make-up of the electronic states", "method": {"name": "r²SCAN+rVV10, with Löwdin's projections of the states", "program": "our DFT code", "known_error": "In our tests on 61 crystals, our DFT code and VASP agreed within 0.05 eV on a centre and 1 point on a share nine times in ten, but another choice of orbitals often changes a share by 10 to 60% of itself, and typically moves a centre by 0.1 eV, or by 0.3 for an early metal's d and 0.7 for a metal's p."}, "notes": ["Our DFT code projects the states on free atoms' orbitals, made orthogonal by Löwdin's method, and our own script averages over energy, so counts and shares are approximate.", "A shell's centre is the mean energy of the middle 80% of its filled states, over all its element's atoms, and its marks are the means around their 10% and 90% points. Its count includes its share of the bonds, so a formally empty shell has one too.", "Energies are from the valence-band top, and states are counted down to −12 eV. A shell may have gaps between its marks, so its centre is a mean and needn't be a level. Weight in a distant band can pull a mark far out, and the centre too.", "The shares of the highest filled and the lowest empty state are means over any states that are degenerate with them. Those within 0.3 eV can differ, since a flatter band nearby can outweigh that state.", "The rest of the states lies in shells that aren't named, such as most elements' outer s, or in no orbital, as between the atoms.", "The remaining notes are on the crystal's structure and ground state.", "In a crystal of molecules, the gap in r²SCAN+rVV10 was typically 35 to 45% narrower than by G₀W₀ in our tests."], "caution": "Some of these results are doubtful; see the notes after them.", "structure": {"cell": {"a": 7.336, "b": 6.205, "c": 13.706, "beta": 103.7}, "sites": [["C", "2a", 0.0403, 0, 0.4096], ["C", "2a", 0.0672, 0.4715, 0.0775], ["C", "2a", 0.0667, 0.8592, 0.3221], ["C", "2a", 0.0873, 0.0298, 0.2452], ["C", "2a", 0.1271, 0.9679, 0.0738], ["C", "2a", 0.1617, 0.1973, 0.4026], ["C", "2a", 0.2497, 0.958, 0.927], ["C", "2a", 0.3569, 0.1934, 0.4717], ["C", "2a", 0.3911, 0.958, 0.1957], ["C", "2a", 0.4429, 0.9481, 0.1078], ["H", "2a", 0.0514, 0.5793, 0.7987], ["H", "2a", 0.0469, 0.2448, 0.7057], ["H", "2a", 0.0883, 0.9139, 0.481], ["H", "2a", 0.0883, 0.3439, 0.4164], ["H", "2a", 0.2257, 0.4433, 0.5918], ["H", "2a", 0.2597, 0.4498, 0.2093], ["H", "2a", 0.2732, 0.7972, 0.6647], ["H", "2a", 0.3544, 0.4665, 0.104], ["H", "2a", 0.3536, 0.9379, 0.7606], ["H", "2a", 0.3519, 0.1185, 0.6144], ["H", "2a", 0.4213, 0.0355, 0.4686], ["H", "2a", 0.4416, 0.3115, 0.443], ["H", "2a", 0.4215, 0.4364, 0.9092], ["H", "2a", 0.4731, 0.9583, 0.2719], ["O", "2a", 0.1484, 0.5666, 0.606], ["O", "2a", 0.1836, 0.2035, 0.3017], ["O", "2a", 0.3517, 0.2486, 0.5713], ["O", "2a", 0.3524, 0.9214, 0.689], ["O", "2a", 0.3898, 0.9519, 0.8911], ["N", "2a", 0.0488, 0.4758, 0.9765], ["N", "2a", 0.0729, 0.968, 0.8741], ["N", "2a", 0.1956, 0.9693, 0.1746], ["N", "2a", 0.2415, 0.4714, 0.1345], ["N", "2a", 0.2784, 0.954, 0.0323], ["F", "2a", 0.2337, 0.7434, 0.352]], "relaxed_in": "r²SCAN+rVV10", "starting_structure": "a measured one from the Crystallography Open Database"}, "values": {"filled_shells": {"C 2p": {"electrons_per_atom": 2.3, "centre_eV": -6.24, "lower_mark_eV": -9.9, "upper_mark_eV": -2.1}, "H 1s": {"electrons_per_atom": 0.6, "centre_eV": -6.68, "lower_mark_eV": -10.2, "upper_mark_eV": -2.7}, "O 2p": {"electrons_per_atom": 4.7, "centre_eV": -4.21, "lower_mark_eV": -8.5, "upper_mark_eV": -1.5}, "N 2p": {"electrons_per_atom": 3.5, "centre_eV": -4.95, "lower_mark_eV": -10.2, "upper_mark_eV": -0.9}, "F 2p": {"electrons_per_atom": 5.3, "centre_eV": -5.64, "lower_mark_eV": -8.9, "upper_mark_eV": -3.2}}, "shares_within_0.3_eV_of_the_valence_band_top_percent": {"N 2p": 54, "C 2p": 41, "O 2p": 4, "the rest": 1}, "shares_within_0.3_eV_of_the_conduction_band_bottom_percent": {"C 2p": 61, "N 2p": 26, "O 2p": 7, "H 1s": 1, "the rest": 6}, "shares_of_the_highest_filled_state_percent": {"C 2p": 49, "N 2p": 42, "O 2p": 7, "the rest": 1}, "shares_of_the_lowest_empty_state_percent": {"C 2p": 54, "N 2p": 38, "O 2p": 1, "the rest": 6}}, "ground_state": {"method": "r²SCAN+rVV10", "program": "our DFT code", "energy_above_hull_meV_per_atom": 219, "magnetic_order": "none"}, "notes_on_the_results": {"notes": ["What a shell has below the lowest energy that is counted, as in the 2s bands of N, O and F, is left out, so its count can be short. That limit may run through a band here, so the marks and centres of H 1s and N 2p may depend on it."]}, "run_times": {"this_property": ["Our DFT code, r²SCAN+rVV10 single point with density of states (70 atoms, 48 k-points, 360-point k-mesh for the density of states): 4.8 min on 16 vCPUs (AMD EPYC)."]}}